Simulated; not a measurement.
{"formula": "TaO2F", "space_group": "Imma", "property": "Seebeck coefficient against doping and temperature", "of": {"carriers": "electrons"}, "method": {"name": "Boltzmann equation at a constant relaxation time, on HSE06's bands with spin–orbit coupling, as our own script fitted them to its levels and r²SCAN's", "program": "The DFT code and BoltzTraP2 26.3.1", "known_error": "In our only tests with gaps over 1 eV in r²SCAN, on three oxides and TiCoSb, whose gaps reach 2.2 eV, it fell short of all 14 measured coefficients, typically by a third."}, "notes": ["BoltzTraP2 interpolated the bands from 378 k-points that symmetry leaves distinct, and misses further points near the edges by about 1 meV.", "Each mass is that of one parabolic band with as many electrons and the same conductivity or Seebeck coefficient.", "The values without an axis are for grains of all orientations side by side.", "While one sign of carrier conducts, the coefficient depends on how the relaxation time changes with energy, and not on its length. The second set of values has scattering in proportion to the density of states, which in doped crystals missed measurements by more, nearly always falling short, and sometimes had the wrong sign.", "Doping only moves the Fermi level in the static crystal's bands, which is crude at 10²¹ per cm³. Phonon drag and polarons are left out, and whether the crystal can be so doped or so heated isn't calculated.", "The remaining notes are on the crystal's structure and ground state.", "In a wide-gap oxide of Ti, V, Nb, Ta, Mo or W, the gap in r²SCAN is typically 0 to 15% below the measured edge of absorption, by our tests.", "With spin–orbit coupling a gap in r²SCAN is usually too narrow, so it needn't be nearer the real one than the gap without."], "values": {"net_doping_per_cm3": [1e+18, 1e+19, 1e+20, 1e+21], "seebeck_coefficient_microvolt_per_K": {"300 K": [-468, -279, -142, -67], "600 K": [-626, -431, -253, -116], "900 K": [-708, -511, -319, -150]}, "seebeck_coefficient_with_scattering_by_density_of_states_microvolt_per_K": {"300 K": [-378, -189, -56, -37], "600 K": [-500, -305, -137, -72], "900 K": [-588, -391, -210, -103]}, "seebeck_coefficient_by_axis_microvolt_per_K": {"a": {"300 K": [-464, -274, -134, -61], "600 K": [-614, -418, -241, -107], "900 K": [-695, -497, -307, -142]}, "b": {"300 K": [-478, -294, -170, -83], "600 K": [-665, -469, -288, -135], "900 K": [-744, -546, -352, -170]}, "c": {"300 K": [-468, -279, -140, -62], "600 K": [-620, -424, -245, -108], "900 K": [-698, -501, -309, -142]}}, "conductivity_over_relaxation_time_1e18_per_ohm_m_s": {"300 K": [0.044, 0.44, 4.2, 42], "600 K": [0.042, 0.42, 4.2, 41], "900 K": [0.041, 0.41, 4.1, 41]}, "conductivity_over_relaxation_time_by_axis_1e18_per_ohm_m_s": {"a": {"300 K": [0.068, 0.67, 6.1, 54], "600 K": [0.06, 0.6, 5.7, 52], "900 K": [0.055, 0.55, 5.4, 51]}, "b": {"300 K": [0.023, 0.22, 2.4, 34], "600 K": [0.027, 0.27, 2.8, 36], "900 K": [0.032, 0.32, 3.3, 38]}, "c": {"300 K": [0.043, 0.42, 4.0, 37], "600 K": [0.04, 0.39, 3.9, 36], "900 K": [0.037, 0.37, 3.7, 35]}}, "fermi_level_above_the_conduction_band_bottom_eV": {"300 K": [-0.07, 0.0, 0.09, 0.26], "600 K": [-0.21, -0.09, 0.04, 0.25], "900 K": [-0.39, -0.21, -0.02, 0.23]}, "conductivity_mass_in_electron_masses": {"300 K": [0.64, 0.64, 0.68, 0.68], "600 K": [0.67, 0.67, 0.68, 0.68], "900 K": [0.68, 0.68, 0.68, 0.69]}, "seebeck_mass_in_electron_masses": {"300 K": [0.82, 0.86, 1.2, 2.3], "600 K": [1.4, 1.4, 1.6, 2.1], "900 K": [1.8, 1.8, 1.8, 2.0]}, "highest_power_factor_over_relaxation_time_1e10_W_per_m_K2_s": {"300 K": 19, "600 K": 55, "900 K": 93}, "doping_at_that_power_factor_per_cm3": {"300 K": 1e+21, "600 K": 1e+21, "900 K": 1e+21}, "seebeck_coefficient_at_that_power_factor_microvolt_per_K": {"300 K": -67, "600 K": -116, "900 K": -150}, "with_a_coefficient_of_at_least_100_microvolt_per_K": {"highest_power_factor_over_relaxation_time_1e10_W_per_m_K2_s": {"300 K": 14}, "doping_at_that_power_factor_per_cm3": {"300 K": 3e+20}, "seebeck_coefficient_at_that_power_factor_microvolt_per_K": {"300 K": -101}}, "gap_of_these_bands_eV": 3.97}, "structure": {"cell": {"a": 5.615, "b": 7.666, "c": 5.637}, "sites": [["Ta", "4e", 0, 0.25, 0.0288], ["O", "4a", 0, 0, 0], ["O", "4c", 0.25, 0.25, 0.25], ["F", "4d", 0.25, 0.25, 0.75]], "relaxed_in": "r²SCAN", "starting_structure": "a calculated one from the Open Quantum Materials Database"}, "ground_state": {"method": "r²SCAN", "program": "dft", "energy_above_hull_meV_per_atom": 38, "magnetic_order": "none"}, "notes_on_the_results": {"notes": ["The bands are r²SCAN's, corrected by a fit to HSE06's own levels at 60 k-points. Near the edges the fit misses a point that is left out of it by about 5 meV, on average.", "The bands have a gap of 3.97 eV, against a gap of 2.92 eV in r²SCAN with spin–orbit coupling.", "Within 0.3 eV of their bottom, the conduction bands have minima at Γ (one valley) and at Γ (one valley, 0.08 eV higher).", "The highest power factor is sought among the dopings of 10¹⁷ to 10²¹ per cm³ that give the coefficient the carriers' own sign, and leave the Fermi level within 0.5 eV of the gap. At 300, 600 and 900 K it is still rising at one of those limits. At 300 K its coefficient is under 100 μV/K in size, so the carriers' own conduction of heat would leave a poor thermoelectric.", "The remaining notes are on the crystal's structure and ground state.", "The crystal lies 38 meV per atom above another structure of this formula, one from our own calculations in space group P3_121."]}, "run_times": {"this_property": ["r²SCAN+SOC single point with band energies, 4 runs (8 atoms, 4×4×4 k-mesh): from 8 s (bands at 58 k-points) to 17 s (bands at 110 k-points) on 16 vCPUs (AMD EPYC), summing to 48 s.", "r²SCAN+SOC single point with band energies, 2 runs (8 atoms, 4×4×4 k-mesh): 10 s (bands at 13 k-points) and 10 s (bands at 12 k-points) on 4 vCPUs (AMD EPYC).", "Gaussian-process model of a hybrid's correction to the bands, 3 runs: 2 s each on 4 vCPUs (AMD EPYC), summing to 6 s.", "HSE06+SOC single point with band energies, 2 runs (8 atoms, 48 k-points, light settings): 29 s (bands at 20 k-points) and 39 s (bands at 27 k-points) on 16 vCPUs (AMD EPYC).", "BoltzTraP2, band interpolation and Boltzmann transport (8 atoms, 9 bands, 378 irreducible k-points): 8 s on 4 vCPUs (AMD EPYC).", "BoltzTraP2, band interpolation and search for valleys (8 atoms, 9 bands, 378 irreducible k-points): 4 s on 4 vCPUs (AMD EPYC).", "Together these used 33 vCPU-minutes."]}}